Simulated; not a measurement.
{"formula": "TaB2", "space_group": "P6/mmm", "property": "the elastic constants, and the bulk, shear and Young's moduli", "method": {"name": "small strains, starting from the crystal as relaxed in r²SCAN+D4", "program": "our DFT code", "run_in": "r²SCAN+D4", "as_run": ["Our DFT code strained the relaxed crystal, in r²SCAN+D4."], "in_general": "The cell is strained slightly along each independent direction, its atoms are relaxed, and the elastic constants are read from the stresses, in the ground state's own method and magnetic order. The moduli are Hill's means for a dense polycrystal at 0 K. They say how a perfect crystal gives at first, and nothing of when it yields or breaks. Our DFT code, VASP or ABINIT gives the forces and stresses, and our own scripts fit the constants to them. Outside our DFT code they also relax the atoms, and they correct VASP's stress for its cutoff."}, "notes": ["Our DFT code strained the relaxed crystal, in r²SCAN+D4."], "values": {"bulk_modulus_in_GPa": 322, "shear_modulus_in_GPa": 212, "Young's_modulus_in_GPa": 521}, "structure": {"cell": {"a": 3.086, "c": 3.292}, "sites": [["Ta", "1a", 0, 0, 0], ["B", "2d", "1/3", "2/3", 0.5]], "relaxed_in": "r²SCAN+D4", "starting_structure": "a measured one from the Crystallography Open Database"}, "notes_on_the_results": {"notes": ["Elastic constants in GPa (atoms relaxed under strains of about 2%, x along a and y in the plane of a and b): C₁₁ = 635, C₁₂ = 149, C₁₃ = 219, C₃₃ = 469, C₄₄ = 227.", "A polycrystal, by Hill's mean: bulk modulus 322 GPa, shear modulus 212 GPa, Young's modulus 521 GPa, Poisson's ratio 0.23.", "A scan of these strained cells with the program dftd4 found no sharp step in D4."]}, "run_times": {"this_calculation": ["Our DFT code, r²SCAN+D4 relaxation in a fixed cell for the elastic constants, 5 runs (3 atoms, 12,672 k-points): from 3 s (1 step) to 62 s (3 steps) on 16 vCPUs (Intel Xeon), summing to 94 s.", "dftd4, D4 dispersion coefficients under strain (3 atoms): 1 s on 4 vCPUs (AMD EPYC).", "Together these used 25 vCPU-minutes."]}}